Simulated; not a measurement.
{"formula": "Mn2Ir6B", "space_group": "Fm-3m", "property": "magnetic moments under pressure", "method": {"name": "r²SCAN, from cells of slightly less and more volume with the shape and atoms relaxed, at 0 K", "program": "dft", "known_error": "In our tests of r²SCAN on three strongly magnetic metals, the net moment's fall with pressure was within 12% of the measured one in two of them, but three times too small in YFe₂, and in 29 crystals whose d ln m/d ln V was 1 or more, another meta-GGA found no magnetic order in half, and typically differed by a factor of two in the rest."}, "notes": ["The values leave out spin–orbit coupling.", "The remaining notes are on the crystal's structure and ground state.", "r²SCAN can give a metal moments that are too large, or that the real one lacks, and can choose the wrong order."], "structure": {"cell": {"a": 7.885}, "sites": [["Mn", "8c", 0.25, 0.25, 0.25], ["Ir", "24e", 0.2603, 0, 0], ["B", "4a", 0, 0, 0]], "relaxed_in": "r²SCAN", "starting_structure": "a calculated one from the Alexandria database"}, "values": {"log_moment_slope_with_log_volume": 0.62, "hydrostatic_bulk_modulus_GPa": 269}, "ground_state": {"method": "r²SCAN", "program": "dft", "energy_above_hull_meV_per_atom": 35, "magnetic_order": "antiferromagnetic"}, "notes_on_the_results": {"notes": ["With 2% less and more volume (steps of 0.02 in ln V), and the shape and atoms relaxed, in the same magnetic order, the pressure changes by +5.64 and −5.12 GPa, which is a bulk modulus of 269 GPa.", "The integral of the spin density's size, which is 1.00 μB per atom, changes by −1.27% when squeezed and by +1.21% when stretched, so d ln m/d ln V is 0.62."]}, "run_times": {"this_property": ["r²SCAN relaxation in a fixed cell, 5 runs (18 atoms, 392 k-points, spin-polarised): from 30 s (1 step) to 87 s (3 steps) on 16 vCPUs (Intel Xeon), summing to 4.9 min."]}}